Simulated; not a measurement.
{"formula": "AgPd(IO3)3", "space_group": "P-1", "property": "each d shell's own U and V, and the gap and moments with them", "method": {"name": "linear response for U and V, starting from the crystal as relaxed in r²SCAN", "program": "dft", "settings": {"element": "Pd"}, "run_in": "PBEsol+U+V", "as_run": ["The DFT code calculated U and V by linear response in PBEsol, without spin and with no atom moved, and repeated that until they were self-consistent."], "by_quantity": ["band gap: PBEsol with its own U and V"], "in_general": "U, the repulsion within a d shell, and V, that with the ligands' p shells, come from their occupations' response to shifted levels, self-consistently in PBEsol, on the ground state's structure and magnetic order. A U belongs to its functional and orbitals, here the 2+ ions'. Gaps missed measured ones by 0.7 eV on average. A 3d oxide's valence top can be falsely O p, as in LiCoO₂. The DFT code calculates the states, their responses and each U and V. Our own scripts take means, gaps and orbitals' shares from its outputs, and the middle of any V that it gives only as a range.", "caveats": ["U and V are calculated, but the orbitals on which they act were chosen here partly for giving gaps nearer to some measured ones, perhaps including this crystal's."]}, "notes": ["The DFT code calculated U and V by linear response in PBEsol, without spin and with no atom moved, and repeated that until they were self-consistent.", "The d shell is full on Ag, which gets no U, since a full shell barely responds."], "values": {"mean_U_by_linear_response_in_eV": 7.58, "mean_V_to_the_ligands_by_linear_response_in_eV": 1.17, "band_gap_by_PBEsol+U+V_in_eV": 2.57, "largest_moment_of_an_atom_by_PBEsol+U+V_in_μB": 0, "d_share_of_the_valence-band_top_by_PBEsol+U+V_in_%": 59}, "structure": {"cell": {"a": 7.385, "b": 8.078, "c": 8.519, "alpha": 63.18, "beta": 76.7, "gamma": 82.74}, "sites": [["Ag", "2i", 0.3085, 0.164, 0.1635], ["Pd", "1a", 0, 0, 0], ["Pd", "1b", 0, 0, 0.5], ["I", "2i", 0.2588, 0.6448, 0.7632], ["I", "2i", 0.2815, 0.2054, 0.5992], ["I", "2i", 0.3045, 0.7114, 0.2145], ["O", "2i", 0.0817, 0.2222, 0.7703], ["O", "2i", 0.107, 0.861, 0.7236], ["O", "2i", 0.137, 0.2272, 0.438], ["O", "2i", 0.2198, 0.56, 0.0018], ["O", "2i", 0.2724, 0.9329, 0.014], ["O", "2i", 0.3253, 0.4466, 0.5065], ["O", "2i", 0.3319, 0.828, 0.3469], ["O", "2i", 0.4512, 0.3282, 0.8649], ["O", "2i", 0.4781, 0.764, 0.6874]], "relaxed_in": "r²SCAN", "starting_structure": "a measured one from the Crystallography Open Database"}, "notes_on_the_results": {"notes": ["U: Pd1 7.62 and Pd2 7.55 eV. V: Pd–O 1.23 eV at 1.99 Å and 1.12 eV at 2.03 Å, with 1.14 to 1.17 eV at lengths between.", "Raising the d levels of one Pd atom drives electrons out of its shell at 0.133 per eV with the potential held, and at 0.0690 once the other electrons have responded, on average over the Pd atoms. U is roughly the difference of those two rates' reciprocals.", "Occupations of the natural d orbitals, out of 1: Pd1, 8.60 electrons, 0.99 × 3, 0.96, 0.38 of each spin; Pd2, 8.60 electrons, 0.99 × 3, 0.95, 0.38 of each spin.", "Band gap: U and V give 2.57 eV, the same U alone gives 2.47 eV, and plain PBEsol gives 1.54 eV.", "Within 0.3 eV of the k-mesh's band edges, the valence band is 58% Ag d and 36% O p, and the conduction band 44% I p, 30% O p, 10% Pd d and 16% other orbitals. Here d is counted on the 2+ ions' orbitals, and the other orbitals are all the rest, such as s bands and the other cations' empty shells."]}, "run_times": {"this_calculation": ["PBEsol+U+V self-consistent Hubbard parameters by DFPT with ground states and bands (28 atoms, 6 k-points, 6-point q-mesh): 15 min on 32 vCPUs (AMD EPYC)."]}}